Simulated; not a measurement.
{"formula": "Ba4EuPd3O12", "space_group": "C2/m", "property": "relaxed structure and formation energy", "method": {"name": "r²SCAN", "program": "dft", "known_error": "On oxides and halides in our tests, it missed measured formation enthalpies by 0.07 eV per atom and volumes by 1% on average. Its competing phases and elements may have used any of our builds. Put on one zero, their energies agreed within 0.13 meV per atom in nine of ten, but about one magnetic run in fifty ended in another state."}, "notes": ["A learned potential took the relaxation's first steps, and DFT finished it. No distortion of lower symmetry was looked for, except any that an order of spins or orbitals brings, so the crystal may be unstable against one.", "The hull is built from a list of measured and predicted phases of these elements, in the same method. Most of those were relaxed by a learned potential and then loosely by DFT, which in a few left the potential's cell as it was.", "In our tests the cohesive energies of 22 transition metals missed by 0.4 eV per atom on average, and a compound carries its elements' errors in proportion.", "A label such as Ba1 counts that element's sites, in the structure's order.", "Our list of phases has no other structure of this formula, so none was compared.", "r²SCAN can make the volume of a compound of divalent Eu 5% too small. It also binds trivalent Eu too weakly, by about 0.6 eV for each Eu atom beyond its usual error, in our test against measurement.", "r²SCAN can choose the wrong magnetic order in a metal."], "caution": "Some of these results are doubtful; see the notes after them.", "values": {"formation_energy_eV_per_atom": -1.946, "energy_above_hull_meV_per_atom": 0, "cohesive_energy_eV_per_atom": 4.78, "band_gap_eV": 0.0, "states_at_fermi_level_per_eV_per_atom": 0.15, "unenhanced_sommerfeld_coefficient_mJ_per_K2_per_mol_of_atoms": 0.35, "density_g_per_cm3": 6.76, "volume_Å3_per_atom": 14.9, "magnetic_order": "ferromagnetic", "kind_of_order_is_decided_in_this_method": false, "net_moment_μB_per_formula_unit": 5.0, "dimensions_of_bonding": 3, "is_polar": false, "nearest_neighbours_Å": {"Pd–O": 1.96, "Eu–O": 2.19, "Ba–O": 2.75}, "neighbours": {"Ba1": "11 O at 2.75 to 3.29 Å [1 more O at 3.64 Å]", "Ba2": "12 O at 2.76 to 3.40 Å [distorted BaO₁₂ cuboctahedron]", "Eu": "6 O (4 at 2.19 and 2 at 2.24 Å) [EuO₆ octahedron, angles 87 to 93°]", "Pd1 and Pd2": "6 O at 1.96 to 2.05 Å [PdO₆ octahedron, angles 80 to 98°]", "O1": "1 Pd at 1.96 Å, 1 Eu at 2.24 Å and 3 Ba (1 at 2.78 and 2 at 2.98 Å)", "O2 and O4": "2 Pd at 2.01 to 2.05 Å (82° apart) and 4 Ba at 2.75 to 3.29 Å", "O3": "1 Pd at 1.96 Å, 1 Eu at 2.19 Å and 4 Ba at 2.76 to 3.40 Å"}, "shortest_distances_of_other_pairs_Å": {"Pd–Pd": 2.67, "Ba–Pd": 3.49, "Ba–Eu": 3.69, "Ba–Ba": 3.94}, "lowest_mixture_of_other_formulas": [{"formula": "BaPdO3", "space_group": "P6_3cm", "share_of_atoms": 0.667, "formation_energy_eV_per_atom": -1.664, "structure_is_by_analogy": true}, {"formula": "Ba5Pd2O9", "space_group": "P321", "share_of_atoms": 0.133, "formation_energy_eV_per_atom": -2.133, "structure_is_by_analogy": true}, {"formula": "Eu2O3", "space_group": "Ia-3", "share_of_atoms": 0.125, "formation_energy_eV_per_atom": -3.137}, {"formula": "BaO2", "space_group": "I4/mmm", "share_of_atoms": 0.075, "formation_energy_eV_per_atom": -2.087, "structure_is_from": "the Materials Project"}], "energy_above_that_mixture_meV_per_atom": -3}, "structure": {"cell": {"a": 10.235, "b": 5.849, "c": 10.776, "beta": 112.54}, "sites": [["Ba", "4i", 0.1314, 0, 0.3827], ["Ba", "4i", 0.2732, 0, 0.854], ["Eu", "2a", 0, 0, 0], ["Pd", "2d", 0, 0.5, 0.5], ["Pd", "4i", 0.4294, 0, 0.2342], ["O", "4i", 0.237, 0, 0.0964], ["O", "4i", 0.3782, 0, 0.6083], ["O", "8j", 0.0052, 0.2577, 0.8541], ["O", "8j", 0.1137, 0.275, 0.6421]], "relaxed_in": "r²SCAN", "before_relaxation": {"source": "a guess, made by putting other elements into another crystal's structure, and relaxing or resizing it with learned potentials", "space_group": "C2/m", "cell": {"a": 10.162, "b": 5.853, "c": 10.847, "beta": 112.69}, "sites": [["Ba", "4i", 0.1307, 0, 0.3809], ["Ba", "4i", 0.2747, 0, 0.8587], ["Eu", "2a", 0, 0, 0], ["Pd", "2d", 0, 0.5, 0.5], ["Pd", "4i", 0.4299, 0, 0.2372], ["O", "4i", 0.2367, 0, 0.0989], ["O", "4i", 0.377, 0, 0.6066], ["O", "8j", 0.0103, 0.2594, 0.8554], ["O", "8j", 0.1147, 0.2751, 0.6404]]}}, "notes_on_the_results": {"notes": ["The states at the Fermi level are averaged over about 0.1 eV. Its bands overlap so little that this average may be what gives it most of them, so they and the Sommerfeld coefficient are only rough.", "Through its 11 O, Ba1 shares faces with 7 Ba and 5 Pd, edges with 1 Eu and 1 Pd, and corners with 8 Ba and 3 Pd. Through its 12 O, Ba2 shares faces with 7 Ba, 3 Eu and 4 Pd, and corners with 8 Ba and 3 Pd. Through its 6 O, Eu shares faces with 6 Ba, edges with 2 Ba, and corners with 6 Pd. Through its 6 O, Pd1 shares faces with 6 Ba and 2 Pd, and corners with 6 Ba. Through its 6 O, Pd2 shares faces with 6 Ba and 1 Pd, an edge with 1 Ba, and corners with 3 Ba and 3 Eu.", "The formation energy is relative to bcc Ba, distorted bcc Eu (antiferromagnetic in r²SCAN), fcc Pd (ferromagnetic in r²SCAN, unlike the real metal; the moments lower that metal by about 10 meV per Pd atom) and O₂ molecules.", "The relaxed crystal is itself among the listed phases, one built by analogy with a form of Ba₄NdIr₃O₁₂.", "Its Eu has a moment of about 6 μB, which marks it as trivalent, or nearly so. The real trivalent ion has no moment in its ground state, since its orbital moment, which is left out here, cancels its spin. r²SCAN also puts its one empty majority-spin 4f level at or just above the Fermi level, which closes any real gap or makes it far too narrow.", "The magnetic order is undecided, since the lowest states are too close to rank with confidence.", "Any gap is under 0.05 eV, as the valence and conduction bands touch or nearly do. They are at most 0.01 eV apart. r²SCAN puts europium's filled 4f states too high, which often closes a gap, and then makes its magnetic order unreliable. In that functional the crystal's electrons nearly fill whole bands, so the real one may well be a semiconductor."]}, "run_times": {"relaxation_and_ground_state": ["The learned potential PET-OMat, first guess at the structure, which DFT may not use (20 atoms): 10 s on 4 vCPUs (AMD EPYC).", "r²SCAN single point (20 atoms, 32 k-points, spin-polarised): 51 s on 4 vCPUs (Intel Xeon).", "r²SCAN single point, 18 runs (spin-polarised): from 17 s (20 atoms, 108 k-points, light settings) to 28 min (80 atoms, 144 k-points) on 16 vCPUs, summing to 46 min.", "r²SCAN relaxation (20 atoms, 147 k-points, spin-polarised, 6 steps): 63 s on 16 vCPUs (Intel Xeon).", "r²SCAN single point with band energies, 4 runs (20 atoms, 576 k-points, spin-polarised): from 1.8 min (bands at 51 k-points) to 2.0 min (bands at 15 k-points) on 16 vCPUs (Intel Xeon), summing to 7.7 min.", "Together these used 15 vCPU-hours."]}}